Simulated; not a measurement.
{"formula": "Rb3ScCr2Se6", "space_group": "C2/m", "property": "magnetic ground state among collinear orders", "method": {"name": "r²SCAN+rVV10", "program": "dft", "known_error": "On insulators without a U in our tests, it told rightly whether a magnet has a net moment or is an antiferromagnet in 124 of 135, missed measured ordered moments by 0.4 μB on average, and gave an order to 9 of 22 that really have none. Its competing phases and elements may have used any of our builds. Put on one zero, their energies agreed within 0.13 meV per atom in nine of ten, but about one magnetic run in fifty ended in another state."}, "notes": ["The moments are spins alone, and a site's is that within a sphere whose radius is about 0.4 of its atom's shortest bond.", "A label such as Se1 counts that element's sites, in the structure's order.", "Without a U, the gap in r²SCAN+rVV10 of a compound with moments on an open d shell can be several times too narrow."], "caution": "Some of these results are doubtful; see the notes after them.", "values": {"magnetic_order": "ferromagnetic", "kind_of_order_is_decided_in_this_method": false, "net_moment_μB_per_formula_unit": 6.0, "magnetisation_T": 0.23, "site_moments_μB": {"Cr": 2.98, "Se1": -0.07, "Se2": -0.07}, "list_of_orders": [{"order": "spins opposed in none of the Cr–Cr pairs at 3.88 Å and all at 8.07 Å", "energy_meV_per_magnetic_atom": -0.2}, {"order": "parallel spins", "energy_meV_per_magnetic_atom": 0}, {"order": "spins opposed in 1/3 of the Cr–Cr pairs at 3.88 Å and half at 8.07 Å", "energy_meV_per_magnetic_atom": 11.0}, {"order": "spins opposed in 1/3 of the Cr–Cr pairs at 3.88 Å and all at 8.07 Å", "energy_meV_per_magnetic_atom": 11.2}, {"order": "spins opposed in all of the Cr–Cr pairs at 3.88 Å and none at 8.07 Å", "energy_meV_per_magnetic_atom": 34}]}, "structure": {"cell": {"a": 6.723, "b": 11.642, "c": 8.075, "beta": 106.15}, "sites": [["Rb", "2a", 0, 0, 0], ["Rb", "4g", 0, 0.3379, 0], ["Sc", "2d", 0, 0.5, 0.5], ["Cr", "4h", 0, 0.1669, 0.5], ["Se", "4i", 0.2124, 0, 0.6778], ["Se", "8j", 0.2335, 0.3265, 0.6796]], "relaxed_in": "r²SCAN+rVV10", "starting_structure": "a calculated one from the Alexandria database"}, "ground_state": {"method": "r²SCAN+rVV10", "program": "dft", "energy_above_hull_meV_per_atom": 19}, "notes_on_the_results": {"notes": ["By their coarse meshes of k-points, the list's energies can be several meV off.", "The magnetic order is undecided, since the lowest states are too close to rank with confidence. One of them has opposed spins and no net moment, and the values are for another.", "No state is clearly lower than this one, of those found from 12 collinear starts. The list's distances and energies, per Cr, are from rougher runs with fewer k-points, on the structure relaxed from parallel spins. With the full k-points, and relaxed only where that promised a gain, the best other state lies 0.1 meV per Cr lower. That is so slight that parallel spins are shown by convention. The gap depends on the order: in r²SCAN+rVV10 and on the same k-points, another state, with opposed spins and no net moment, has a gap that is 0.08 eV wider. The list leaves out further states, from +11.4 up."]}}